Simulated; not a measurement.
{"material": "amorphous Sn₇₅Al₁₇In₈ oxide", "nominal_atomic_percent": {"Al": 5.91, "In": 2.78, "O": 65.22, "Sn": 26.09}, "how_its_cells_were_made": "The learned potential PET-MAD-S 1.6 cooled 6 melts of about 100 atoms (starting temperature 3200 to 3900 K) at 71 to 86 K/ps, with its pressure corrected to DFT's, to 45% of their starting temperature, and then to 300 K in a few ps. VASP, in r²SCAN+rVV10 without spin, then relaxed each glass's atoms and volume at 0 K. Springs kept the hot anions from pairing. So fast a quench leaves more disorder than a real glass has, and the composition may really crystallise or unmix.", "cell": "Number 1 of 6. One cell's values scatter about the glass's.", "atoms_in_the_cell": {"Al": 6, "In": 2, "O": 64, "Sn": 26}, "structure": {"method": "A learned potential's quench, last relaxed in r²SCAN+rVV10 by our DFT code.", "cubic_cell_side_angstrom": 10.72, "positions_angstrom": {"Al": [[9.81, 0.4, 1.84], [4.14, 2.88, 8.0], [2.14, 7.75, 7.64], [1.96, 2.37, 2.02], [7.12, 8.92, 1.82], [3.01, 5.08, 2.2]], "In": [[7.91, 1.42, 10.46], [9.14, 8.7, 4.05]], "O": [[8.04, 6.29, 8.31], [8.87, 8.69, 8.83], [10.19, 7.05, 2.8], [7.31, 8.0, 3.43], [7.76, 5.36, 2.96], [5.6, 4.09, 8.71], [0.41, 3.25, 8.98], [8.29, 4.14, 6.88], [1.86, 6.66, 6.15], [5.36, 7.74, 1.92], [7.95, 7.36, 0.76], [1.4, 0.4, 9.32], [2.92, 7.03, 9.1], [3.04, 9.9, 4.4], [4.7, 5.11, 3.32], [7.72, 0.92, 5.54], [0.34, 1.87, 1.31], [8.34, 1.57, 1.79], [9.58, 6.82, 5.36], [5.81, 1.14, 0.09], [9.9, 0.43, 7.85], [5.15, 3.44, 6.32], [3.67, 3.25, 9.89], [5.09, 6.4, 7.29], [4.58, 0.98, 8.05], [10.06, 0.72, 3.96], [6.14, 2.57, 3.61], [2.39, 6.49, 3.03], [9.53, 0.1, 0.01], [1.65, 1.9, 3.71], [3.06, 4.5, 7.83], [0.24, 2.97, 6.38], [1.43, 0.26, 6.14], [5.47, 6.79, 9.97], [6.3, 3.68, 1.02], [8.74, 3.25, 9.98], [5.83, 10.21, 2.87], [0.79, 10.31, 2.12], [2.71, 2.15, 7.15], [2.59, 4.17, 4.88], [9.49, 4.1, 1.81], [3.83, 9.58, 10.09], [3.33, 8.98, 7.12], [3.57, 5.76, 0.63], [6.9, 5.74, 5.32], [1.01, 8.77, 10.55], [5.4, 10.09, 5.87], [6.22, 8.91, 8.15], [10.65, 5.62, 7.53], [6.63, 9.34, 0.06], [3.6, 3.24, 2.4], [8.52, 8.9, 6.18], [0.1, 4.77, 4.57], [3.05, 1.21, 1.13], [4.25, 1.42, 4.84], [1.57, 4.08, 1.48], [4.82, 7.65, 4.65], [7.21, 0.64, 8.65], [0.45, 8.72, 4.59], [0.52, 8.45, 7.81], [8.72, 3.18, 4.25], [10.13, 5.48, 10.37], [8.67, 9.75, 2.31], [3.02, 8.85, 1.67]], "Sn": [[9.58, 7.46, 7.28], [10.71, 3.53, 0.28], [4.26, 8.95, 3.21], [9.39, 4.51, 8.59], [8.11, 10.58, 7.12], [4.06, 5.33, 9.35], [1.17, 10.53, 4.11], [8.77, 5.04, 4.98], [5.48, 10.48, 9.38], [4.67, 2.59, 0.75], [2.1, 10.29, 0.49], [6.12, 0.72, 4.44], [6.09, 6.45, 3.52], [7.65, 3.3, 2.43], [9.25, 6.06, 1.43], [1.59, 4.64, 6.51], [5.11, 8.22, 6.57], [10.53, 9.77, 9.36], [6.36, 4.87, 7.06], [0.91, 6.76, 4.23], [4.36, 3.41, 4.44], [10.64, 2.62, 4.41], [3.94, 7.73, 0.24], [3.48, 0.29, 6.37], [7.21, 7.74, 9.63], [0.89, 1.58, 7.76]]}}, "density": {"method": "The volume that VASP's r²SCAN+rVV10 gave after the learned potential's quench.", "known_error": "It was 4% from the measured density (root mean square) in 45 oxide glasses and dense films.", "g_per_cm3": 6.07}, "thermal_conductivity": {"method": "Calculated by the harmonic theory of Allen and Feldman, in r²SCAN+rVV10 without spin, by our plane-wave PAW DFT code. That relaxed the cell's atoms again at its volume, to 0.003 eV/Å, and found its force constants by perturbation theory, at 500 eV and Γ. They were interpolated to 4×4×4 wavevectors, with the long-ranged forces of the Born charges. A mode's diffusivity sums its couplings to the others by the heat flux, and we gave that sum's delta function a Gaussian's standard deviation of 1.2 meV, which is four spacings of the lower half of the modes. The modes have Bose–Einstein statistics, and the structure is frozen at every temperature. Anharmonicity, the long free paths of sound waves, any electrons' heat and a film's interfaces are left out.", "known_error": "It usually reads low, and it failed its check on films. For about 55 bulk oxide glasses at room temperature, it gave a median 0.8 of the measured value, and 0.65 to 1.1 for eight in ten. About a quarter of those were measured as diffusivities, which we multiplied by our own heat capacities. For 19 oxide and nitride films the median was 0.8 too, but that range was 0.5 to 1.6, and it predicted the changes between one laboratory's films no better than assuming none. In–Zn and In–Ga–Zn oxides read 0.45 to 0.75, and no oxide of Hf or Zr could be checked. Other temperatures are nearly unchecked, and the cold values can be much lower still, as Si₃N₄'s was at 100 K.", "at_300_k_w_per_m_k": 0.789, "along_x_y_and_z_at_300_k_w_per_m_k": [0.783, 0.82, 0.763], "by_temperature_w_per_m_k": {"100 K": 0.401, "150 K": 0.549, "200 K": 0.655, "250 K": 0.733, "300 K": 0.789, "400 K": 0.859, "500 K": 0.899, "600 K": 0.923}}, "dielectric_response": {"method": "Perturbation theory in r²SCAN+rVV10 by our DFT code, on a shifted 2×2×2 mesh, with the ions' part from the harmonic modes at Γ. One soft mode can dominate that part in a cell.", "known_error": "These weren't themselves checked against measurements. In 356 oxide cells both constants were a median 2% above those of a method in VASP, whose static constant erred by about 25% against measured oxides. That one was 1.6 to 1.8 times too high for five of nine films with much La or Zr, and only 0.4 to 0.6 of the four highest measured constants, those of Nb₂O₅, SrTa₂O₆, LaLuO₃ and a bismuth borate.", "electronic_dielectric_constant": 4.0, "static_dielectric_constant": 12.3, "mean_born_charges_e": {"Al": 3.09, "In": 3.35, "O": -2.03, "Sn": 4.03}}, "run_times": ["r²SCAN+rVV10 relaxation, perturbation theory with a field and Allen–Feldman sums in our DFT code (98 atoms): 671 s on 16 vCPUs (AMD EPYC)."]}